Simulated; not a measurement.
{"film": "amorphous In₂O₃", "defect": "one H in an oxygen vacancy", "series": "Single H atoms in oxygen vacancies in amorphous In₂O₃, from site to site", "method": "Plane-wave PAW DFT in our DFT code, at the one k-point (¼, ¼, ¼) and at the film's own fixed lattice. r²SCAN found the structures, with the middle of a smooth cutoff at 330 eV in the searches and then at 540 eV. HSE06, DD-PBE0 and HISS are single points at those structures, at 510 eV. DD-PBE0 has 1/ε∞ = 0.243 of exact exchange, by the film's calculated ε∞, and HISS is a double range-separated hybrid. An even number of electrons was relaxed without spin, and then tested for a lower magnetic state in r²SCAN, but in the hybrids only at saddles with a narrow gap. \"HSE06, relaxed\" is no single point, but has each structure converged again in HSE06. At each charge DFT relaxed starting structures about the site, and for a full shell that stayed there a learned potential proposed more. The lowest form at the site was taken, which needn't be the lowest in the cell. Where hops were searched, it then settled, step by step, into any lower minimum that it reaches with its electrons kept, either over less than 0.2 eV or, if that minimum is no hop away, by a way no higher than its lowest hop. Values are for the settled form unless they say otherwise. Only forms with the H on metal were searched, and a hydroxyl beside trapped electrons may lie lower. Further electrons count as the defect's if a metal within 4.2 Å of the H has a good share of them, so their trap may be a new bond beside it. Some starts at −1 moved metals or an O by 1 to 3 Å to make room for one, and how fast such a form arises is unknown. The learned potential followed up only the first round of those starts, and only where that gave a new or lower form. A formation energy has the Fermi level at the conduction edge, counts O from ½O₂ and H from ½H₂ at rest, and has Kumagai and Oba's correction for a charge's images. A level (q/q′) is the Fermi level at which those charges tie. Levels are counted from the same method's conduction edge in the perfect cell, with its atoms at rest, so a negative one is in the gap and a positive one in the band. That edge is at Γ, from a 2×2×2 mesh. Electrons that spread over more than a quarter of the atoms are the band's, and give no value. Atoms' shares and charges, lengths and harmonic wavenumbers are r²SCAN's. A free energy adds the ideal gas and three modes for each atom that comes or goes, and no other change in the film's vibrations or edges. To see whether the glass itself had relaxed, each full shell's form was undone, with any missing O put back in the best of up to 25 holes. A form one hop away wasn't, and may include such a gain. It's the end of one of the lowest few hops, and others may end lower. In, Ga and Zn count as bonded to O within 2.65, 2.35 and 2.5 Å, and to H within 2.45, 2.2 and 2.25. A bond to O is broken or made if it passes that by 0.15 Å on both sides. Coordinates are in Å from the O, the vacant site, the H or the middle of two H.", "film's_making": "The film is modelled by 7 cubic, periodic and stoichiometric cells of 180 atoms, with no surface and no hydrogen of their own. A learned potential cooled each from a melt, at 30 K/ps from 1,900 to 700 K, at no pressure. Most compositions were cooled more slowly, but those like this one then tend to crystallise. 5 more of this film's cells were dropped for beginning to crystallise. r²SCAN relaxed the cells to zero pressure, though a cube keeps a shear stress of about 1 GPa, and aged them: it put a vacancy (neutral, and +2) or a proton at each O, or a hydride beside each metal atom, relaxed, undid that and relaxed again, and kept any form that was over 0.04 eV lower with no O–O or metal–metal bond. A wider search can still find lower ones. A sputtered or ALD film isn't made so, and its structure may differ.", "known_errors": "At 34 sites r²SCAN's search was repeated with twice the effort and another seed. Of their 60 forms, 49 kept their energy within 0.05 eV. Seven came out lower, by up to 0.4 eV (about 30% of r²SCAN's gap), and four higher, by up to 0.75. Forms in five compositions were relaxed again in cells eight times as large, in r²SCAN at the lower cutoff and with no new search. Some bare vacancies then gave their electrons to the band, and fell by 0.4 to 1.5 eV (30% of r²SCAN's gap or more), so the small cell can hold forms that a film wouldn't. They were all three neutral ones whose filled level lay within 0.3 eV of the conduction edge, three of 13 from there to 0.7, and seven of nine at +1 within 0.6, but none of 13 deeper forms. With electrons kept at the defect, 39 levels moved by 0.05 eV (root mean square; 4% of that gap), and 81 formation energies by 0.06, but 20 others, in which more than five atoms move over 0.5 Å, by 0.18 (15%). At the same structures, 16 r²SCAN levels differed in VASP by 0.04 eV, and 40 formation energies by 0.07 (root mean squares; 3 and 5% of the gap). From each method's conduction edge, 29 levels lay on average 0.57 eV higher in r²SCAN than in the RPA with G₀W₀'s edge, and 0.40 higher in HSE06 (19 and 14% of G₀W₀'s gap). DD-PBE0's and HISS's differed from the RPA's by 2 and 5% of it (root mean squares), though their gaps are 17% wider. Those tests were made before starts that rearrange the film were added at −1. With about twice the starts, that form's energy then stayed within 0.05 eV at 11 of 16 sites, fell at two, by up to 0.7 eV (about half of r²SCAN's gap), and rose at three, by up to 0.5. In cells eight times as large, 20 forms with two electrons trapped beside one H were relaxed again too. Five of the nine whose filled level lay over r²SCAN's conduction edge or within 0.3 eV of it gave them to the band, but none of 11 deeper ones. With their electrons kept, their levels moved by 0.05 eV (root mean square; 3% of r²SCAN's gap). ", "lab_check": "We found no measured thermodynamic level or formation energy of this defect in an amorphous film, so those and their trends with composition are unchecked. In crystalline ZnO, r²SCAN makes H on an O site a shallow donor, as is observed. Five of hydrogen's harmonic wavenumbers in crystalline ZnO and In₂O₃ were 5.3% from measured ones in r²SCAN (root mean square, with the stretches' anharmonicity taken out), which just misses our bar of 5%. This defect's two were 8% low and 5% high. HSE06's gap of amorphous InGaZnO₄ is 21% under measured ones, and DD-PBE0's and HISS's are 8 to 9% over.", "cell": {"atoms": "In72 O108", "side_Å": 13.46, "film's_density_g/cm³": 6.77}, "site": "cell 1, site 115 (In3), an O that was chosen at random, apart from its cell's others", "that_O_in_the_perfect_film": {"its_metals_(and_how_many_O_each_has)": "In at 2.04 Å (5 O), In at 2.05 Å (5 O), In at 2.10 Å (5 O)", "Bader_charge_e": -1.26, "electron's_potential_energy_over_the_mean_at_O_eV": -0.1, "atoms_within_3.5_Å_xyz": "O 0.00 0.00 0.00; In -0.69 -1.33 1.39; In 1.12 1.50 0.84; In -1.00 0.49 -1.79; O -0.19 -1.52 -2.28; O 0.47 2.64 -0.78; O -2.31 -0.03 1.90; O 1.08 -0.94 2.65; In 1.86 -1.68 -1.91; O 2.47 -1.96 0.02; O -2.40 1.92 -1.08; O -1.31 -3.09 0.48; O 3.21 1.03 0.54; O -0.28 2.89 1.84"}, "cell's_gap_eV": {"r²SCAN": 1.18, "HSE06": 2.13, "DD-PBE0": 2.75, "HISS": 3.08, "HSE06, relaxed": 2.22}, "calculated_static_permittivity_in_the_correction": 15.9, "charges": [{"charge": "+1", "starting_structures": "28", "hydrogen_is": "H on metal", "hydrogen": [{"nearest_O_Å": 2.658, "its_metals": "In at 1.85 Å (5 O), In at 1.89 Å (4 O)", "Bader_charge_e": -0.44}], "from_the_chosen_site_Å": 1.64, "film's_change": {"furthest_move": "O by 1.50 Å", "move_over_0.5_Å": "11 O and 5 In", "bonds_broken": "13 In–O", "bonds_made": "15 In–O"}, "atoms_within_3.5_Å_xyz": "H 0.00 0.00 0.00; In 0.45 1.70 -0.56; In -1.33 -1.18 -0.63; O 1.70 -1.23 1.63; In 0.98 0.51 2.51; O -2.78 0.24 -0.18; O 2.52 1.06 -0.87; O 1.39 2.16 1.32; O -0.75 -0.84 -2.68; O 1.65 -2.01 -1.32; O -0.97 1.22 2.53; O -1.68 -2.12 1.34; O -0.99 3.12 0.28; In 3.16 -0.94 -0.17; O -0.45 2.33 -2.33; In -2.51 1.79 1.30", "H's_wavenumbers_cm⁻¹": [1570, 937, 594], "formation_energy_eV": {"r²SCAN": 2.05, "HSE06": 1.91, "DD-PBE0": 2.19, "HISS": 2.51, "HSE06, relaxed": 1.96}, "of_which_the_images'_correction_in_r²SCAN_eV": 0.06, "a_lower_form_one_hop_away": {"hop": "from H on metal to a hydroxyl", "barrier_in_r²SCAN_eV": 1.03, "formation_energy_eV": {"r²SCAN": 1.08, "HSE06": 0.96, "DD-PBE0": 1.23, "HISS": 1.82, "HSE06, relaxed": 1.01}}, "to_add_for_a_free_energy_eV": {"note": "Those two gases can't be in equilibrium together. In H₂, water sets a far lower potential for O, which wasn't calculated."}}, {"charge": "0", "starting_structures": "3, of which 3 gave electrons to the conduction band", "no_form": "r²SCAN found none here, and the hybrids weren't tried."}, {"charge": "−1", "starting_structures": "48, of which 41 gave electrons to the conduction band and 2 trapped their charge elsewhere in the film", "hydrogen_is": "H on metal", "hydrogen": [{"nearest_O_Å": 2.477, "its_metals": "In at 1.87 Å (5 O), In at 2.08 Å (3 O), In at 2.38 Å (5 O)", "Bader_charge_e": -0.49}], "trapped_electrons": {"of_the_highest_filled_level": "In with 4 O has 19% (and gains 0.62 e), In with 3 O has 16% (and gains 0.61 e)", "closest_of_those_metals": "In–In at 2.85 Å, against 3.40 in the perfect film"}, "from_the_chosen_site_Å": 1.86, "film's_change": {"furthest_move": "O by 1.10 Å", "move_over_0.5_Å": "3 O and 1 In", "bonds_broken": "3 In–O", "bonds_made": "5 In–O"}, "atoms_within_3.5_Å_xyz": "H 0.00 0.00 0.00; In 0.71 1.05 -1.37; In 1.14 -0.68 1.60; In -1.90 1.18 0.82; O -0.56 0.43 2.37; O -0.78 2.44 -0.70; O -0.84 0.05 -2.60; O 1.80 -0.75 -1.91; O 0.67 -2.63 0.88; O -2.99 -0.20 -0.32; In -2.38 -1.25 -2.06; O 2.18 2.70 -0.31", "H's_wavenumbers_cm⁻¹": [1400, 774, 724], "trapped_electrons'_Kohn–Sham_level_eV": {"r²SCAN": -0.24, "HSE06": -0.81, "DD-PBE0": -1.42, "HISS": -1.41}, "formation_energy_eV": {"r²SCAN": 4.33, "HSE06": 4.02, "DD-PBE0": 3.73, "HISS": 4.06}, "of_which_the_images'_correction_in_r²SCAN_eV": 0.07, "to_add_for_a_free_energy_eV": {"for its H, against 0.05 bar of H₂": {"100 °C": 0.3}, "note": "Those two gases can't be in equilibrium together. In H₂, water sets a far lower potential for O, which wasn't calculated."}}], "level_(+1/−1)_from_the_conduction_edge_eV": {"r²SCAN": 1.14, "HSE06": 1.05, "DD-PBE0": 0.77, "HISS": 0.77}, "that_level_with_the_lower_forms_one_hop_away_eV": {"r²SCAN": 1.63, "HSE06": 1.53, "DD-PBE0": 1.25, "HISS": 1.12}, "stable_charge_at_the_conduction_edge,_before_any_hop": {"r²SCAN": "+1", "HSE06": "+1", "DD-PBE0": "+1", "HISS": "+1"}, "those_methods_agree_on_it": true, "notes": ["At charge +1, the film doesn't go back once the defect is undone, but in r²SCAN stays 0.11 eV over where it began.", "At charge −1, in r²SCAN, the highest filled level lies over the conduction edge or within 0.3 eV of it, so in a larger cell the band may take its electrons.", "At charge −1, relaxing in HSE06 led to another structure, with a move of 0.6 Å, so that has no value."], "note_on_the_runs": "A run of rough relaxations has up to four, with the time of all and the steps of the longest.", "run_times": ["rough r²SCAN relaxations of a search, in our DFT code, 14 runs (180 atoms): 9 to 35 s each on one H200.", "relaxations with a learned potential, and not DFT (180 atoms): 6 s on one shared H100.", "rough r²SCAN relaxations of a search, in our DFT code, 21 runs (180 atoms): 218 to 2,603 s each on 4 vCPUs (AMD EPYC, Intel Xeon).", "rough r²SCAN relaxations of a search, in our DFT code, 6 runs (180 atoms): 422 to 804 s each on 8 vCPUs (AMD EPYC, Intel Xeon).", "r²SCAN relaxation and single point, in our DFT code, 2 runs (180 atoms): 13 to 20 s each on one H200.", "single points in HSE06, DD-PBE0, HISS, with the search for lower states, in our DFT code, 2 runs (180 atoms): 39 to 41 s each on one H200.", "HSE06 relaxation and single point, in our DFT code, 2 runs (180 atoms): 22 to 25 s each on one H200.", "r²SCAN force constants by finite differences, in our DFT code, 2 runs (180 atoms): 11 to 16 s each on one H200.", "r²SCAN relaxation and single point, in our DFT code, 3 runs (180 atoms): 268 to 597 s each on 8 vCPUs (AMD EPYC, Intel Xeon).", "single points in HSE06, DD-PBE0, HISS, with the search for lower states, in our DFT code (180 atoms): 44 s on one H100.", "HSE06 relaxation and single point, in our DFT code (180 atoms): 57 s on one H100.", "r²SCAN force constants by finite differences, in our DFT code (180 atoms): 470 s on 8 vCPUs (Intel Xeon).", "the molecule O₂ in each method, in our DFT code (2 atoms): 53 s on one H200.", "the molecule H₂ in each method, in our DFT code (2 atoms): 69 s on one H200.", "single points in r²SCAN, HSE06, DD-PBE0, HISS, with the search for lower states, in our DFT code (180 atoms): 135 s on one H200.", "single points in HSE06, with the search for lower states, in our DFT code (180 atoms): 39 s on one H200."]}